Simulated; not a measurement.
{"formula": "C7H6N4NiS2", "space_group": "P2_1/c", "property": "relaxed structure and formation energy", "method": {"name": "r²SCAN+rVV10", "program": "dft", "known_error": "On molecular and organic crystals with hydrogen in our tests, none with a Hubbard U, it put 14 formation energies 0.1 eV per atom below their measured enthalpies, and made volumes 5% too small, on average. Its competing phases and elements may have used any of our builds. Put on one zero, their energies agreed within 0.13 meV per atom in nine of ten, but about one magnetic run in fifty ended in another state."}, "notes": ["The hull is built from a list of measured and predicted phases of these elements, in the same method. Most of those were relaxed by a learned potential and then loosely by DFT, which in a few left the potential's cell as it was.", "In our tests the cohesive energies of 22 transition metals missed by 0.4 eV per atom on average, and a compound carries its elements' errors in proportion.", "The formation energy leaves out zero-point energy, which matters with so much hydrogen.", "An organic compound can lie far above the hull and still keep, since its bonds change only over high barriers.", "The groups are judged by their atoms' distances, and leave out bonds to metals.", "A label such as Ni1 counts that element's sites, in the structure's order.", "The formation energy is relative to ferromagnetic fcc Ni, graphite, N₂ molecules, H₂ molecules and orthorhombic S₈.", "Our list of phases has no other structure of this formula, so none was compared.", "Without a U, the gap in r²SCAN+rVV10 of a compound with moments on an open d shell can be several times too narrow.", "r²SCAN+rVV10 can choose the wrong magnetic order, or give one to a crystal that really has none."], "values": {"formation_energy_eV_per_atom": 0.016, "energy_above_hull_meV_per_atom": 245, "cohesive_energy_eV_per_atom": 4.9, "band_gap_eV": 1.98, "gap_is_direct": false, "least_direct_gap_eV": 2.05, "density_g_per_cm3": 1.7, "volume_Å3_per_atom": 13.11, "magnetic_order": "antiferromagnetic", "kind_of_order_is_decided_in_this_method": true, "net_moment_μB_per_formula_unit": 0.0, "covalent_groups_of_non_metals_per_formula_unit": {"CNS": 2, "C5H6N2": 1}, "dimensions_of_bonding": 2, "is_polar": false, "nearest_neighbours_Å": {"C–H": 1.08, "C–N": 1.17, "C–S": 1.63, "Ni–N": 1.95}, "neighbours": {"Ni1": "4 N (2 at 1.95 and 2 at 2.20 Å, the nearest two 180° apart) and 2 S at 2.53 Å [NiN₄S₂ octahedron, uneven bonds]", "Ni2": "4 N (2 at 1.99 and 2 at 2.09 Å) and 2 S at 2.51 Å [NiN₄S₂ octahedron]", "C1 and C7": "1 N at 1.17 Å and 1 S at 1.63 Å (N–C–S 179 to 180°)", "C2, C5 and C6": "1 H at 1.08 Å, 1 N at 1.33 to 1.34 Å and 1 C at 1.38 to 1.40 Å (N–C–C 121 to 123°)", "C3": "3 H at 1.09 Å and 1 C at 1.49 Å", "C4": "1 N at 1.34 Å and 2 C at 1.40 and 1.49 Å", "N1 and N4": "1 C at 1.17 Å and 1 Ni at 1.95 to 1.99 Å (C–N–Ni 163 to 166°)", "N2 and N3": "2 C at 1.33 to 1.34 Å (117° apart) and 1 Ni at 2.09 to 2.20 Å", "H1, H2, H3, H4, H5 and H6": "1 C at 1.08 to 1.09 Å", "S1 and S2": "1 C at 1.63 Å and 1 Ni at 2.51 to 2.53 Å (C–S–Ni 100 to 101°)"}, "lowest_mixture_of_other_formulas": [{"formula": "C3H6N6", "space_group": "P2_1/c", "share_of_atoms": 0.417, "formation_energy_eV_per_atom": -0.23}, {"formula": "C", "share_of_atoms": 0.267}, {"formula": "(NH4)2S", "space_group": "Fm-3m", "share_of_atoms": 0.183, "formation_energy_eV_per_atom": -0.377, "structure_is_from": "OQMD"}, {"formula": "NiS2", "space_group": "Pa-3", "share_of_atoms": 0.075, "formation_energy_eV_per_atom": -0.46, "structure_is_from": "the Materials Project"}, {"formula": "Ni3S4", "space_group": "Fd-3m", "share_of_atoms": 0.058, "formation_energy_eV_per_atom": -0.506, "structure_is_from": "the Materials Project"}], "energy_above_that_mixture_meV_per_atom": 245}, "structure": {"cell": {"a": 14.101, "b": 5.58, "c": 13.615, "beta": 101.85}, "sites": [["Ni", "2a", 0, 0, 0], ["Ni", "2b", 0.5, 0, 0], ["C", "4e", 0.0043, 0.0149, 0.6116], ["C", "4e", 0.1876, 0.5418, 0.4318], ["C", "4e", 0.203, 0.195, 0.1876], ["C", "4e", 0.2263, 0.104, 0.0924], ["C", "4e", 0.2841, 0.5446, 0.4256], ["C", "4e", 0.3239, 0.0991, 0.0849], ["C", "4e", 0.473, 0.5129, 0.884], ["N", "4e", 0.0042, 0.7084, 0.9218], ["N", "4e", 0.1577, 0.0299, 0.0146], ["N", "4e", 0.3529, 0.0251, 0.0032], ["N", "4e", 0.4728, 0.7085, 0.915], ["H", "4e", 0.1325, 0.6002, 0.369], ["H", "4e", 0.1402, 0.1073, 0.2061], ["H", "4e", 0.187, 0.113, 0.6811], ["H", "4e", 0.2657, 0.1715, 0.2488], ["H", "4e", 0.3073, 0.6045, 0.3588], ["H", "4e", 0.3794, 0.1554, 0.148], ["S", "4e", 0.0192, 0.7465, 0.6591], ["S", "4e", 0.474, 0.2599, 0.341]], "relaxed_in": "r²SCAN+rVV10", "before_relaxation": {"source": "a measured one from the Crystallography Open Database", "space_group": "P2_1/c", "cell": {"a": 14.269, "b": 5.619, "c": 13.742, "beta": 101.89}, "sites": [["Ni", "2a", 0, 0, 0], ["Ni", "2b", 0.5, 0, 0], ["C", "4e", 0.0037, 0.0131, 0.6109], ["C", "4e", 0.1884, 0.5487, 0.4327], ["C", "4e", 0.2039, 0.1739, 0.1899], ["C", "4e", 0.2265, 0.0896, 0.0934], ["C", "4e", 0.2841, 0.5523, 0.4271], ["C", "4e", 0.3238, 0.0842, 0.0861], ["C", "4e", 0.4727, 0.5114, 0.8844], ["N", "4e", 0.0029, 0.7046, 0.9209], ["N", "4e", 0.1589, 0.0214, 0.0159], ["N", "4e", 0.3528, 0.0166, 0.0051], ["N", "4e", 0.4751, 0.7034, 0.9148], ["H", "4e", 0.1428, 0.5958, 0.3775], ["H", "4e", 0.1512, 0.0838, 0.2042], ["H", "4e", 0.1871, 0.1604, 0.6845], ["H", "4e", 0.259, 0.1524, 0.2425], ["H", "4e", 0.3015, 0.6029, 0.3689], ["H", "4e", 0.3697, 0.1306, 0.1411], ["S", "4e", 0.0161, 0.7426, 0.658], ["S", "4e", 0.4697, 0.2631, 0.3412]]}}, "measured": ["Measured at an unlisted temperature: a = 14.269 Å, b = 5.619 Å, c = 13.742 Å and β = 101.89° (CrystEngComm, 2013; COD 7209131). The relaxed volume is 2.8% smaller. In the measured cell, the relaxed fractional coordinates put every atom but H within 0.13 Å of its measured place, and every H within 0.27 Å. A measured place of H is often rough, above all where it was found with X-rays, which hardly see H and put it too near the atom that it is bonded to."], "notes_on_the_results": {"notes": ["DFT reaches this structure both by itself and after a learned potential has taken the relaxation's first steps. No distortion of lower symmetry was looked for, except any that an order of spins or orbitals brings, so the crystal may be unstable against one.", "The strongest bonds, judged by their lengths, form layers, and the shortest contact between those is H–S at 2.75 Å. Between atoms other than H it is C–S at 3.46 Å.", "The band gap is indirect, from the zone-boundary point k = (0.5, 0, −0.5) to the zone-boundary point k = (0, 0.5, 0.5). The least direct gap lies at the zone-boundary point k = (0.5, 0, −0.5). Here k is in the reciprocal axes of the conventional cell."]}, "run_times": {"relaxation_and_ground_state": ["The learned potential PET-OMat, first guess at the structure, which DFT may not use (80 atoms): 23 s on 4 vCPUs (AMD EPYC).", "r²SCAN+rVV10 single point, 20 runs: from 12 s (80 atoms, 8 k-points, light settings) to 49 s (160 atoms, 6 k-points, spin-polarised, light settings) on 16 vCPUs (AMD EPYC), summing to 8.9 min.", "r²SCAN+rVV10 relaxation, 6 runs (80 atoms, spin-polarised): from 21 s (12 k-points, 2 steps) to 74 s (48 k-points, 2 steps) on 16 vCPUs (AMD EPYC), summing to 5.0 min.", "r²SCAN+rVV10 single point with band energies, 2 runs (80 atoms, 48 k-points, spin-polarised): 2.1 min (bands at 48 k-points) and 2.2 min (bands at 53 k-points) on 16 vCPUs (AMD EPYC).", "Together these used 4.9 vCPU-hours."]}}